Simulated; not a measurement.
{"formula": "Zr2WCo3", "space_group": "R-3m", "property": "magnetic moments under pressure", "method": {"name": "r²SCAN, from cells of slightly less and more volume with the shape and atoms relaxed, at 0 K", "program": "dft", "known_error": "In our tests of r²SCAN on three strongly magnetic metals, the net moment's fall with pressure was within 12% of the measured one in two of them, but three times too small in YFe₂, and in 29 crystals whose d ln m/d ln V was 1 or more, another meta-GGA found no magnetic order in half, and typically differed by a factor of two in the rest."}, "notes": ["The values leave out spin–orbit coupling.", "The remaining notes are on the crystal's structure and ground state.", "r²SCAN puts the magnetic metals Cr, Fe and Co too low in energy beside many of their compounds, so one that has been made can seem unstable, most of all where that element is among its competing phases.", "r²SCAN can give a metal moments that are too large, or that the real one lacks, and can choose the wrong order."], "caution": "Some of these results are doubtful; see the notes after them.", "values": {"log_moment_slope_with_log_volume": null, "hydrostatic_bulk_modulus_GPa": 149}, "structure": {"cell": {"a": 5.105, "c": 12.02}, "sites": [["Zr", "6c", 0, 0, 0.3714], ["W", "3a", 0, 0, 0], ["Co", "9d", 0.5, 0, 0.5]], "relaxed_in": "r²SCAN", "starting_structure": "a calculated one, made by putting other elements into a structure from the Materials Project or the Crystallography Open Database and relaxing it with the learned potential PET-OMat"}, "ground_state": {"method": "r²SCAN", "program": "dft", "energy_above_hull_meV_per_atom": 101, "magnetic_order": "antiferromagnetic"}, "notes_on_the_results": {"notes": ["With 2% less and more volume (steps of 0.02 in ln V), and the shape and atoms relaxed, in the same magnetic order, the pressure changes by +2.72 and −3.24 GPa, which is a bulk modulus of 149 GPa. Each 1% of volume changes a by 0.21% and c by 0.57%.", "The integral of the spin density's size, which is 0.81 μB per atom, changes by −11.57% when squeezed and by +6.90% when stretched. Those make no single slope, as where the spin state changes. The squeezed side alone gives a d ln m/d ln V of 5.78 and the stretched side 3.45, and neither counts as a result.", "Its elastic constants didn't settle whether the structure is mechanically stable, and these results are for it with its symmetry kept."]}, "run_times": {"this_property": ["r²SCAN relaxation in a fixed cell, 7 runs (12 atoms, 500 k-points, spin-polarised): from 31 s (2 steps) to 77 s (3 steps) on 16 vCPUs, summing to 5.6 min."]}}